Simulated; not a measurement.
{"formula": "C12H36Cl3CrO6S6", "space_group": "R-3", "property": "Bader charges", "method": {"name": "r²SCAN+rVV10, with Bader's analysis of the density", "program": "our DFT code", "known_error": "In our tests on over 100 crystals, our DFT code's and VASP's mean charges of an element differed by 0.01 e in the median, and by about 0.3 e at most, in perchlorates, where our DFT code's match a calculation with all the electrons."}, "notes": ["Sites are numbered by element in the order of the structure's list, and are given only where an element's atoms differ by 0.05 e or more.", "A Bader charge is not an oxidation state: in a salt it's usually smaller, and in an alloy it also counts how the atoms share the space.", "Our own script averages the atoms' charges, and gives any maximum of the density on a bond between two like atoms of a non-metal or metalloid to those atoms.", "The remaining notes are on the crystal's structure and ground state.", "Without a U, the gap in r²SCAN+rVV10 of a compound with moments on an open d shell can be several times too narrow.", "r²SCAN+rVV10 can choose the wrong magnetic order, or give one to a crystal that really has none."], "caution": "The crystal's structure or ground state is in some doubt; see the notes after the results.", "values": {"mean_charges_e": {"Cr": 1.92, "H": 0.11, "C": -0.23, "O": -1.29, "S": 1.2, "Cl": -0.81}, "charges_of_unlike_sites_e": {"H1": 0.1, "H2": 0.14, "H3": 0.09, "H4": 0.1, "H5": 0.11, "H6": 0.1}, "mean_basin_volumes_Å3": {"Cr": 7.6, "H": 6.0, "C": 10.9, "O": 15.2, "S": 16.4, "Cl": 36.9}}, "structure": {"cell": {"a": 10.494, "c": 20.639}, "sites": [["Cr", "3a", 0, 0, 0], ["H", "18f", 0.0175, 0.2544, 0.6809], ["H", "18f", 0.0147, 0.8047, 0.1871], ["H", "18f", 0.0429, 0.6275, 0.4833], ["H", "18f", 0.0488, 0.4368, 0.9588], ["H", "18f", 0.0345, 0.2602, 0.4925], ["H", "18f", 0.0448, 0.8539, 0.3909], ["C", "18f", 0.0153, 0.7474, 0.3693], ["C", "18f", 0.0235, 0.7247, 0.1561], ["O", "18f", 0.0416, 0.1725, 0.9463], ["S", "18f", 0.0543, 0.5801, 0.7456], ["Cl", "3b", 0, 0, 0.5], ["Cl", "6c", 0, 0, 0.2501]], "relaxed_in": "r²SCAN+rVV10", "starting_structure": "a measured one from the Crystallography Open Database"}, "ground_state": {"method": "r²SCAN+rVV10", "program": "our DFT code", "energy_above_hull_meV_per_atom": 128, "magnetic_order": "ferromagnetic", "kind_of_order_is_decided_in_this_method": false}, "notes_on_the_results": {"notes": ["The remaining notes are on the crystal's structure and ground state.", "The magnetic order is undecided, since the lowest states are too close to rank with confidence. The spins lie 9.2 Å or more apart and hardly couple, so they would be paramagnetic at all but the lowest temperatures."]}, "run_times": {"this_property": ["Our DFT code, r²SCAN+rVV10 single point with Bader charges (64 atoms, 4×4×4 k-mesh, spin-polarised): 27 s on 16 vCPUs (AMD EPYC)."]}}